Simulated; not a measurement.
{"material": "amorphous Ta₉₄Nb₆ oxide", "family": "optical oxide films and glasses", "design": {"base": "Ta", "second": "Nb", "second_percent": 6, "third": null, "third_percent": 0, "fourth": null, "fourth_percent": 0}, "nominal_atomic_percent": {"Nb": 1.71, "O": 71.43, "Ta": 26.86}, "method": "One cell of this glass, which learned potentials quenched from the melt and DFT then relaxed. One cell's values scatter about the glass's. Springs kept the hot anions from pairing. So fast a quench leaves more disorder than a real glass has, and the composition may really crystallise or unmix. VASP then calculated the cells in r²SCAN+rVV10 at one k-point, without spin. A cell counts as relaxed if no force is over 0.15 eV/Å. A learned potential proposes how the ions follow a strain or a field, and directions in which it slides are pinned. That can leave one cell's modulus a fifth too high. The moduli are Voigt's averages, an upper bound. Neighbours are counted within 1.32 times the cation's usual distance to its three nearest anions, and their means are over the cations. The mean bond length averages each kind of bond's median. The formation energy is from the elements' crystals and molecules, whose runs had their own cutoff and k-meshes, with no correction. The electrons' responses are plain r²SCAN's. The spectrum is of independent electrons on a finer mesh, with the empty bands raised by HSE06's shift. Tauc's line is fitted where α is 30,000 to 200,000 per cm, and no gap is given where it ends well below the cells' lowest transitions. The index is at 633 nm, from ε∞ in a finite field, with that spectrum's dispersion.", "check_against_measurements": {"summary": "Against measurements on dense films and bulk glasses of oxides and oxynitrides, this method's mean error, and its root-mean-square error in a change, were: density 1% low and 5% (45 cases); Young's modulus 18% low and 21% (29 cases); index 1% high and 3% (34 cases); dielectric constant κ 3% low and 37% (76 cases); Tauc gap 13% low and 23% (31 cases, and 1 with no value). Over amorphous materials of all sorts, they were 1% high and 2% for 50 bond lengths, and 1% high and 13% for 53 coordination numbers. No formation energy or thermal conductivity was compared.", "properties": {"density": {"bar": "met", "least_change_taken_as_resolved": "12%"}, "Young's modulus": {"bar": "missed, with an error in a change of 21% (23% among films), against a bar of 11% and 64% for predicting no change", "least_change_taken_as_resolved": "26%"}, "refractive index": {"bar": "missed, with an error in a change of 4.1% among films, against a bar of 3.5% and 19% for predicting no change", "least_change_taken_as_resolved": "7%"}, "dielectric constant κ": {"bar": "missed, with an error in a change of 37% (45% among films), against a bar of 15% and 90% for predicting no change", "least_change_taken_as_resolved": "57%"}, "Tauc gap": {"bar": "missed, with an error in a change of 23%, against a bar of 9% and 39% for predicting no change", "least_change_taken_as_resolved": "26%"}, "mean bond length": {"bar": "missed, with an error in a change of 2.7% among films, against a bar of 2% and 22% for predicting no change", "least_change_taken_as_resolved": "4%"}, "mean coordination number": {"bar": "missed, with an error in a change of 13% (15% among films), against a bar of 10% and 69% for predicting no change", "least_change_taken_as_resolved": "17%"}}}, "atoms_in_the_cell": {"Nb": 1, "O": 70, "Ta": 27}, "density_g_per_cm3": 7.277, "youngs_modulus_gpa": 102.702, "mean_coordination": 5.75, "mean_bond_length_angstrom": 1.968, "formation_energy_ev_per_atom": -3.02, "static_dielectric_constant": 19.453, "refractive_index": 2.106, "tauc_gap_ev": 4.575, "bulk_modulus_gpa": 86.948, "shear_modulus_gpa": 39.406, "electronic_dielectric_constant": 4.247, "hse06_gap_between_levels_at_gamma_ev": 4.716, "failures": [], "structure_from_the_learned_potential": {"cubic_cell_side_angstrom": 11.274, "positions_angstrom": {"Nb": [[6.676, 7.841, 5.983]], "O": [[4.958, 8.731, 6.412], [9.105, 1.632, 5.025], [8.254, 2.319, 2.188], [10.78, 6.712, 5.156], [8.233, 10.387, 6.022], [6.172, 5.971, 6.147], [4.204, 7.458, 8.541], [4.394, 0.158, 5.353], [0.144, 2.379, 8.808], [4.066, 4.548, 1.548], [6.327, 7.197, 10.387], [4.114, 1.37, 10.713], [2.308, 6.696, 1.946], [3.646, 1.243, 7.864], [11.071, 4.178, 1.683], [8.59, 4.347, 0.455], [0.357, 11.099, 5.326], [3.717, 10.184, 11.111], [11.272, 6.13, 11.155], [7.411, 8.024, 7.676], [2.728, 3.367, 9.477], [6.603, 9.523, 0.538], [9.413, 5.265, 6.84], [10.865, 7.239, 2.098], [6.287, 9.138, 4.5], [2.751, 9.175, 5.473], [11.271, 1.991, 3.548], [0.612, 5.08, 7.871], [10.111, 9.213, 4.163], [4.205, 5.177, 3.997], [10.044, 0.664, 7.08], [6.179, 6.467, 2.321], [8.317, 9.08, 9.841], [5.519, 10.518, 9.31], [8.165, 0.254, 8.668], [3.556, 6.468, 6.211], [3.095, 4.053, 6.975], [4.308, 10.441, 2.77], [6.053, 3.344, 3.243], [6.679, 1.539, 5.17], [7.961, 4.172, 5.021], [1.988, 0.368, 1.506], [6.192, 0.905, 7.43], [9.087, 5.644, 2.874], [10.383, 8.622, 6.955], [8.217, 7.396, 5.019], [0.669, 9.294, 0.498], [11.092, 1.355, 0.865], [2.461, 7.34, 10.643], [2.989, 9.771, 8.245], [7.388, 0.74, 0.033], [4.155, 2.909, 5.016], [2.233, 3.033, 3.16], [4.638, 7.602, 0.855], [1.327, 7.468, 7.382], [8.385, 2.709, 7.459], [8.541, 6.896, 0.135], [4.398, 1.869, 1.867], [9.851, 6.916, 8.762], [1.804, 0.255, 9.94], [8.251, 8.175, 2.403], [5.761, 3.596, 6.833], [8.901, 2.452, 10.152], [5.962, 3.188, 0.003], [10.428, 11.207, 10.084], [4.096, 7.906, 3.647], [4.335, 5.083, 10.277], [0.908, 2.635, 6.324], [7.483, 5.457, 8.604], [2.164, 3.031, 0.593]], "Ta": [[9.854, 1.353, 9.013], [3.657, 11.133, 9.295], [4.346, 6.912, 10.28], [4.221, 6.542, 2.452], [3.037, 8.167, 7.062], [7.615, 2.72, 3.957], [9.815, 5.584, 1.122], [1.11, 7.395, 0.689], [10.094, 9.98, 5.821], [7.148, 10.503, 10.209], [4.46, 9.618, 4.599], [10.857, 6.619, 7.099], [3.805, 0.115, 1.258], [11.041, 1.587, 5.314], [1.557, 3.522, 7.997], [8.086, 7.198, 9.329], [4.081, 3.322, 3.065], [3.876, 3.307, 11.052], [9.615, 7.334, 3.677], [7.675, 2.638, 0.373], [0.648, 11.118, 0.017], [6.981, 7.731, 1.122], [4.444, 4.868, 5.93], [4.797, 1.652, 6.401], [7.921, 0.887, 6.687], [7.74, 4.459, 7.002], [0.807, 2.666, 1.873]]}}, "structure_relaxed_by_dft": {"cubic_cell_side_angstrom": 11.164, "positions_angstrom": {"Nb": [[6.837, 8.466, 5.947]], "O": [[4.961, 8.516, 6.189], [9.017, 1.488, 4.996], [8.519, 2.089, 2.297], [10.544, 6.767, 5.167], [8.054, 10.119, 6.312], [6.223, 5.757, 6.22], [4.198, 7.441, 8.407], [4.056, 0.326, 5.267], [0.095, 2.43, 8.673], [4.078, 4.608, 1.456], [6.285, 7.134, 10.277], [4.026, 1.296, 10.474], [2.334, 6.805, 2.056], [3.325, 1.231, 7.757], [10.966, 4.127, 1.902], [8.44, 4.286, 0.691], [0.46, 10.856, 5.51], [3.511, 9.995, 10.892], [0.024, 6.017, 0.037], [7.405, 7.898, 7.683], [2.765, 3.342, 9.285], [6.354, 9.523, 0.601], [9.335, 5.118, 6.762], [10.748, 7.262, 2.2], [6.27, 9.764, 4.558], [2.726, 8.995, 5.285], [0.191, 1.662, 3.44], [0.805, 4.944, 7.592], [9.812, 9.265, 4.369], [4.383, 5.173, 3.885], [9.856, 0.561, 7.067], [6.219, 6.375, 2.161], [8.202, 9.005, 9.921], [5.41, 10.327, 9.21], [7.923, 0.35, 8.684], [3.466, 6.184, 6.206], [3.273, 3.506, 6.638], [4.144, 10.416, 2.692], [6.263, 3.061, 2.549], [6.595, 1.34, 5.088], [7.764, 3.964, 4.948], [1.944, 0.442, 1.352], [5.913, 0.829, 7.339], [8.943, 5.681, 2.992], [10.307, 8.476, 7.144], [7.833, 7.4, 4.872], [0.563, 9.221, 0.478], [10.976, 1.467, 0.732], [2.412, 7.265, 10.556], [2.928, 9.637, 7.975], [7.148, 0.77, 0.187], [4.68, 2.962, 4.733], [2.371, 2.996, 3.126], [4.601, 7.603, 0.817], [1.336, 7.363, 7.288], [8.302, 2.603, 7.468], [8.511, 6.807, 0.179], [4.273, 1.92, 1.601], [9.843, 6.688, 8.764], [1.679, 0.199, 9.701], [8.169, 8.261, 2.357], [5.753, 3.435, 6.925], [8.728, 2.454, 10.275], [5.863, 3.186, 11.031], [10.187, 0.007, 9.925], [4.428, 7.944, 3.591], [4.279, 5.07, 10.087], [0.859, 2.566, 6.13], [7.488, 5.326, 8.649], [2.128, 3.135, 0.527]], "Ta": [[9.603, 1.54, 8.959], [3.54, 10.97, 9.101], [4.292, 6.892, 10.145], [4.257, 6.567, 2.423], [3.023, 8.001, 6.891], [7.544, 2.506, 3.879], [9.711, 5.503, 1.275], [1.095, 7.369, 0.742], [10.035, 9.889, 6.094], [7.012, 10.446, 10.165], [4.371, 9.728, 4.493], [10.768, 6.454, 7.06], [3.746, 0.107, 1.073], [10.963, 1.411, 5.2], [1.629, 3.323, 7.806], [8.072, 7.094, 9.295], [4.189, 3.332, 2.9], [3.888, 3.291, 10.888], [9.45, 7.439, 3.652], [7.476, 2.616, 0.672], [0.529, 11.039, 11.084], [6.913, 7.725, 1.05], [4.612, 4.806, 5.82], [4.566, 1.777, 6.383], [7.707, 0.889, 6.686], [7.582, 4.471, 6.963], [0.867, 2.621, 1.842]]}}, "run_times": ["melt and quench on the learned potential PET-MAD-S 1.6 (with VASP's single points, to correct its pressure), 6 runs (98 atoms): 3,776 to 5,488 s each on 4 vCPUs (AMD EPYC, Intel Xeon).", "r²SCAN+rVV10 relaxation in VASP, 6 runs (98 atoms): 1,026 to 2,100 s each on 16 vCPUs (AMD EPYC, Intel Xeon).", "r²SCAN response to a field in VASP, 4 runs (98 atoms): 1,616 to 3,317 s each on 16 vCPUs (AMD EPYC, Intel Xeon).", "r²SCAN+rVV10 force constants in VASP, 4 runs (98 atoms): 518 to 775 s each on 16 vCPUs (AMD EPYC, Intel Xeon).", "r²SCAN+rVV10 elastic constants in VASP, 5 runs (98 atoms): 832 to 1,442 s each on 16 vCPUs (AMD EPYC, Intel Xeon).", "HSE06 levels in VASP, 4 runs (98 atoms): 259 to 470 s each on 16 vCPUs (AMD EPYC).", "r²SCAN optical spectrum in VASP, 4 runs (98 atoms): 761 to 1,082 s each on 16 vCPUs (AMD EPYC).", "r²SCAN+rVV10 elastic constants in VASP, with no result: 1,642 s on 16 vCPUs (AMD EPYC)."]}